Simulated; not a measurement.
{"formula": "Sr3Cu2Sc2O5S2", "space_group": "I4/mmm", "property": "the band gap in the modified Becke–Johnson potential, a semilocal stand-in for a hybrid", "method": {"name": "the mBJ potential, starting from the crystal as relaxed in r²SCAN", "program": "VASP 6.6.1", "run_in": "mBJ", "in_general": "Tran and Blaha's potential (2009) is made for gaps. It is self-consistent on the ground state's structure and magnetic order, without spin–orbit coupling. In our tests against measured gaps, it erred by 0.2 eV without bias for 29 common s–p semiconductors, where r²SCAN was 0.55 too low. mBJ averaged 0.7 too low for wide-gap insulators, 0.4 for empty d shells and 1.3 for copper(I). Open d shells can be far off. VASP gives the potential and its levels, and our own scripts find the band edges.", "caveats": ["The authors of mBJ fitted its two parameters to the measured band gaps of 23 solids, and this crystal may have been among them."]}, "values": {"band_gap_in_mBJ_in_eV": 2.73, "excess_of_the_least_direct_gap_over_the_band_gap_in_mBJ_in_eV": 0}, "structure": {"cell": {"a": 4.068, "c": 25.936}, "sites": [["Sr", "2a", 0, 0, 0], ["Sr", "4e", 0, 0, 0.1445], ["Cu", "4d", 0, 0.5, 0.25], ["Sc", "4e", 0, 0, 0.4237], ["O", "2b", 0, 0, 0.5], ["O", "8g", 0, 0.5, 0.0864], ["S", "4e", 0, 0, 0.3009]], "relaxed_in": "r²SCAN", "starting_structure": "a measured one from the Crystallography Open Database"}, "notes_on_the_results": {"notes": ["Band gap in mBJ, by VASP, on the structure that r²SCAN gave: 2.73 eV, direct, at Γ.", "The potential's strength c, which follows from the cell's mean of |∇ρ|/ρ, is 1.34. Becke and Johnson's own potential has c = 1.", "Band gap in r²SCAN itself, by our DFT code in the ground state: 2.26 eV, direct, at Γ."]}, "run_times": {"this_calculation": ["VASP, mBJ ground state and band-edge search (14 atoms, 49 k-points): 5.5 min on 16 vCPUs (AMD EPYC)."]}}